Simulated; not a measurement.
{"formula": "ThSiSe", "space_group": "I4/mmm", "property": "surface energy and work function", "of": {"face": "(1 0 3)", "terminations": ["Si, with Se at 0.22 Å beneath it as cut", "Se, with Th at 1.07 Å beneath it as cut"]}, "method": {"name": "r²SCAN on a slab", "program": "dft", "known_error": "In our r²SCAN tests, work functions were 0.2 eV too low on average and up to 0.7 (37 faces of 16 crystals), and five elements' mean surface energies within 21% of measurement; compounds' are untested."}, "notes": ["The surface stress is rough: in our test on one face of a metal, it went from 0.8 to 1.9 N/m with the mesh and the thickness.", "The cut breaks 9.3 Th–Se (3.01 Å), 9.3 Th–Si (3.06 Å), 4.7 Si–Si (2.83 Å) and 4.7 Th–Th (4.00 Å) bonds per nm², for the two new faces together.", "The slab's two sides differ, so its energy and stress are their means, and any pair of numbers is in the order of the terminations.", "The slab is bare and stoichiometric. A learned potential (PET-OMat) chose its cut and starting positions, from which r²SCAN relaxed it, with its middle held. A reconstruction may have been missed, and no other thickness was tried.", "The values leave out spin–orbit coupling.", "The remaining notes are on the crystal's structure and ground state.", "A real form can lie above another if it is made at high pressure or temperature. DFT can also misrank two forms, as r²SCAN puts rutile above anatase, and hcp Co above bcc."], "caution": "The crystal's structure or ground state is in some doubt; see the notes after the results.", "structure": {"cell": {"a": 4.002, "c": 17.745}, "sites": [["Th", "4e", 0, 0, 0.1302], ["Si", "4c", 0, 0.5, 0], ["Se", "4e", 0, 0, 0.3113]], "relaxed_in": "r²SCAN", "starting_structure": "a calculated one from the Materials Project", "slab": {"atoms": 30, "thickness_A": 16.6, "surface_cell": {"a": 4.0, "b": 10.9, "gamma": 100.6}}}, "values": {"mean_surface_energy_J_per_m2": 1.16, "work_function_eV": [4.28, 3.87], "mean_tensile_surface_stress_averaged_over_directions_N_per_m": 1.5, "outer_atoms_move_out_from_slab_middle_A": [{"Si": -0.72}, {"Se": 0.14}]}, "ground_state": {"method": "r²SCAN", "program": "dft", "energy_above_hull_meV_per_atom": 18, "magnetic_order": "none"}, "notes_on_the_results": {"notes": ["Another cut of this face gives 1.16 J/m².", "The remaining notes are on the crystal's structure and ground state.", "The crystal lies 18 meV per atom above another structure of this formula, one from our own calculations in space group Imm2."]}, "run_times": {"this_property": ["The learned potential PET-OMat, first guess at the structure, which DFT may not use (6 atoms): 8 s on 4 vCPUs (AMD EPYC).", "The learned potential PET-OMat, screening and relaxations of candidate slabs, 3 runs (at most 112 atoms): from 36 s (1 face) to 2.0 min (12 faces) on 16 vCPUs (AMD EPYC), summing to 4.0 min.", "r²SCAN relaxation in a fixed cell, 5 runs (cell with vacuum): from 11 s (12 atoms, 81 k-points, 4 steps) to 2.8 min (60 atoms, 18 k-points, 10 steps) on 16 vCPUs, summing to 7.8 min.", "r²SCAN single point, 4 runs: from 34 s (12 atoms, 196 k-points, cell with vacuum) to 74 s (6 atoms, 1,400 k-points) on 4 vCPUs (AMD EPYC), summing to 3.7 min.", "r²SCAN single point, 6 runs: from 29 s (12 atoms, 840 k-points) to 2.5 min (60 atoms, 42 k-points, cell with vacuum) on 16 vCPUs (AMD EPYC), summing to 8.3 min.", "Together these used 5.6 vCPU-hours.", "These runs were for 5 cuts of its faces together."]}}